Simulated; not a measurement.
{"formula": "ZrGe0.5Si0.5", "space_group": "Pnma", "property": "random alloy", "of": {"alloy": "ZrGe1-xSix", "x": 0.5}, "method": {"name": "r²SCAN on a special quasirandom cell of 64 atoms, at 0 K and without the entropy of mixing", "program": "The DFT code, and icet 4.0 for the arrangement", "known_error": "We have no test on such alloys, and in our tests on eight alloys of two metals, the mixing energy missed the measured or fitted one by 17 meV per atom on average, and by 48 in Cu–Au."}, "notes": ["Neither end member was found to have moments, and the cell was calculated without spin.", "The distances are means over each shared site's 9 nearest atoms.", "The formation energy is relative to ω-Zr (lower in r²SCAN than its usual form), diamond Si and diamond Ge."], "caution": "Some of these results are doubtful; see the notes after them.", "values": {"mixing_energy_meV_per_atom": 5.9, "interaction_parameter_eV_per_shared_site": 0.047, "formation_energy_eV_per_atom": -0.921, "density_g_per_cm3": 6.45, "volume_Å3_per_atom": 18.22, "volume_above_vegards_law_percent": -0.1, "mean_nearest_neighbour_distances_Å": {"Zr–Ge": 2.82, "Zr–Si": 2.8, "Ge–Ge": 2.61, "Ge–Si": 2.55, "Si–Si": 2.49}}, "structure": {"cell": {"a": 7.06, "b": 3.85, "c": 5.362}, "sites": [["Zr", "4c", 0.1762, 0.25, 0.1272], [{"Ge": 0.5, "Si": 0.5}, "4c", 0.0452, 0.25, 0.6444]], "relaxed_in": "r²SCAN", "starting_structure": "one between the relaxed ZrGe and ZrSi, both begun in the structure of ZrGe, which is a calculated one from the Materials Project"}, "ground_state": {"method": "r²SCAN", "program": "dft", "energy_above_hull_meV_per_atom": 8}, "notes_on_the_results": {"notes": ["The mixing energy takes the end members on the cell's own k-points, and would be 5.6 meV per atom with them on their usual meshes. In our tests on small cells of metals, the k-points left errors of up to 4 meV per atom in the mixing energy.", "The structure is the supercell's average, in ZrGe's symmetry, and the atoms lie up to 0.05 Å from its sites. A learned potential took the relaxation's first steps, and DFT finished it.", "The crystal lies 8 meV per atom above another structure of this formula, one from OQMD in space group P2_1/m. That structure has a formation energy of −0.929 eV per atom and 18.2 Å³ per atom, and is listed with 8 atoms in its primitive cell. On its own mesh of k-points, that structure's gap is zero in r²SCAN."]}, "run_times": {"this_property": ["r²SCAN single point, 11 runs (8 atoms): from 6 s (72 k-points, spin-polarised) to 59 s (960 k-points) on 4 vCPUs, summing to 2.6 min.", "r²SCAN single point, 2 runs: 15 s (8 atoms, 960 k-points) and 3.3 min (64 atoms, 120 k-points) on 16 vCPUs (AMD EPYC).", "r²SCAN relaxation, 2 runs (8 atoms): 9 s (120 k-points, 6 steps) and 10 s (240 k-points, 4 steps) on 4 vCPUs.", "r²SCAN relaxation, 2 runs (5 steps): 8 s (8 atoms, 280 k-points) and 3.7 min (64 atoms, 48 k-points) on 16 vCPUs (AMD EPYC).", "r²SCAN single point with band energies, 4 runs (8 atoms): from 7 s (280 k-points, bands at 25 k-points) to 21 s (280 k-points, bands at 270 k-points) on 4 vCPUs, summing to 49 s.", "r²SCAN single point with band energies, 3 runs (8 atoms): from 7 s (320 k-points, bands at 282 k-points) to 14 s (280 k-points, bands at 797 k-points) on 16 vCPUs (AMD EPYC), summing to 33 s.", "r²SCAN single point with band energies (8 atoms, 280 k-points, bands at 25 k-points): 3 s on one H100 GPU.", "The learned potential PET-MAD, first guess at the structure, which DFT may not use (8 atoms): 12 s on 4 vCPUs (AMD EPYC).", "The learned potential PET-MAD, relaxations of the shaken end members, with the choice of their supercell, 2 runs: 21 s (64 atoms) and 27 s (96 atoms) on 4 vCPUs (AMD EPYC).", "HSE06 single point with band energies, 2 runs (8 atoms, 108 k-points, bands at 9 k-points): 97 s to 2.0 min each on 16 vCPUs (AMD EPYC).", "icet and the learned potential PET-MAD, search for a special quasirandom structure, and its relaxation to start DFT from (64 atoms): 23 s on 4 vCPUs (AMD EPYC).", "Together these used 3.4 vCPU-hours and 3 s of an H100.", "Its runs, timed or not, include those on its pure end members."]}}